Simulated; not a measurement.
{"formula": "CsNa2TiCl6", "space_group": "P1", "property": "effective masses", "method": {"name": "r²SCAN+U+rVV10 without spin–orbit coupling or phonons, as the bare bands' conductivity masses, averaged over each edge's carriers at 300 K", "program": "The DFT code and BoltzTraP2 26.3.1"}, "notes": ["A carrier's mass is the harmonic mean over directions.", "The distance to the next band is the least at one k-point, among the states within 0.1 eV of the edge.", "A density-of-states mass is that of one band with both spins which would hold as many carriers.", "The moments are held in their order, which a real crystal may have lost at 300 K. Another order, even of nearly the same energy, can halve or double a heavy mass.", "These masses can depend strongly on the U, and with the same U two codes differed by a quarter in one of our tests. Real carriers in such a crystal may hop as small polarons, which are left out.", "Coordinates of k are in the reciprocal axes of the conventional cell.", "The remaining notes are on the crystal's structure and ground state.", "In our tests on five chlorides and bromides, the gap in r²SCAN with a U was up to 1.5 eV too narrow.", "r²SCAN+U+rVV10 can choose the wrong magnetic order, or give one to a crystal that really has none.", "A U can give moments to a compound with one d electron that really has none, as it does the metal SrVO₃, and VO₂, whose ions really pair."], "caution": "Some of these results are doubtful; see the notes after them.", "structure": {"cell": {"a": 6.959, "b": 6.965, "c": 7.55, "alpha": 90.01, "beta": 117.63, "gamma": 119.76}, "sites": [["Cs", "1a", 0, 0, 0], ["Na", "1a", 0.5243, 0.265, 0.7808], ["Na", "1a", 0.5743, 0.7877, 0.3681], ["Ti", "1a", 0.8986, 0.4501, 0.3485], ["Cl", "1a", 0.0508, 0.4843, 0.1075], ["Cl", "1a", 0.0612, 0.2403, 0.563], ["Cl", "1a", 0.3176, 0.8304, 0.5584], ["Cl", "1a", 0.5418, 0.0569, 0.1092], ["Cl", "1a", 0.6238, 0.5676, 0.1078], ["Cl", "1a", 0.7393, 0.5091, 0.5659]], "relaxed_in": "r²SCAN+U+rVV10 (U = 1.4 eV on Ti)", "starting_structure": "a calculated one from the Alexandria database"}, "values": {"electron_mass_mₑ": 13, "electron_masses_by_direction_mₑ": {"at 10° from [101]": 6.2, "at 19° from [11−1]": 26, "at 25° from [011]": 36}, "electron_density_of_states_mass_mₑ": 6.4, "effective_density_of_conduction_states_at_300_K_per_cm3": 4.1e+20, "conduction_bottom_at": "zone-boundary point k = (0.5, 0, −0.5)", "distance_to_the_next_conduction_band_of_its_spin_eV": 0.05, "distance_to_the_conduction_bottom_of_the_other_spin_eV": 0.67, "hole_mass_mₑ": 13, "hole_masses_by_direction_mₑ": {"at 4° from [10−1]": 8.0, "at 26° from [101]": 14, "at 20° from b": 35}, "hole_density_of_states_mass_mₑ": 8.2, "effective_density_of_valence_states_at_300_K_per_cm3": 5.9e+20, "valence_top_at": "near k = (−0.49, 0.2, 0.62)", "distance_to_the_next_valence_band_of_its_spin_eV": 1.54, "distance_to_the_valence_top_of_the_other_spin_eV": 1.61}, "ground_state": {"method": "r²SCAN+U+rVV10", "program": "dft", "energy_above_hull_meV_per_atom": 73, "magnetic_order": "ferromagnetic", "kind_of_order_is_decided_in_this_method": false}, "notes_on_the_results": {"notes": ["The remaining notes are on the crystal's structure and ground state.", "The magnetic order is undecided, since the lowest states are too close to rank with confidence.", "The gap depends on the order: in r²SCAN+U+rVV10 and on the same k-points, another state, with opposed spins and no net moment, has a gap that is 0.08 eV wider."], "on_the_method": {"known_error": "We have no test on magnets or on bands as narrow as its electrons' and holes', whose masses depend strongly on the functional and the U, and whose real carriers often hop as small polarons."}}, "run_times": {"this_property": ["r²SCAN+U+rVV10 single point with band energies, 5 runs (10 atoms, 144 k-points, spin-polarised): from 18 s (bands at 112 k-points) to 70 s (bands at 320 k-points) on 16 vCPUs, summing to 3.6 min.", "BoltzTraP2, band interpolation and Boltzmann transport (10 atoms, 3 bands, 317 irreducible k-points): 3 s on 4 vCPUs (Intel Xeon).", "Together these used 58 vCPU-minutes."]}}